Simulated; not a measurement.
{"formula": "KLi6WO6", "space_group": "R-3m", "property": "effective masses", "method": {"name": "r²SCAN+U without spin–orbit coupling or phonons, as the bare bands' conductivity masses, averaged over each edge's carriers at 300 K", "program": "The DFT code and BoltzTraP2 26.3.1"}, "notes": ["A carrier's mass is the harmonic mean over directions.", "The distance to the next band is the least at one k-point, among the states within 0.1 eV of the edge.", "A density-of-states mass is that of one band with both spins which would hold as many carriers.", "Spin–orbit coupling on its heavy atoms can change the masses markedly.", "The moments are held in their order, which a real crystal may have lost at 300 K. Another order, even of nearly the same energy, can halve or double a heavy mass.", "These masses can depend strongly on the U, and with the same U two codes differed by a quarter in one of our tests. Real carriers in such a crystal may hop as small polarons, which are left out.", "Coordinates of k are in the reciprocal axes of the conventional cell.", "The remaining notes are on the crystal's structure and ground state.", "The gap in r²SCAN+U may be too narrow, but a U on Mo or W can also open a gap in a crystal that is really a metal.", "The magnetic orders were compared without spin–orbit coupling, which is strong on W, and can change which is lowest.", "r²SCAN+U can choose the wrong magnetic order, or give one to a crystal that really has none.", "A U can give moments to a compound with one d electron that really has none, as it does the metal SrVO₃, and VO₂, whose ions really pair."], "caution": "Some of these results are doubtful; see the notes after them.", "values": {"electron_mass_mₑ": 10, "electron_masses_by_direction_mₑ": {"in the ab plane": 8.7, "along c": 16}, "electron_density_of_states_mass_mₑ": 14, "effective_density_of_conduction_states_at_300_K_per_cm3": 1.3e+21, "conduction_bottom_at": "Γ", "distance_to_the_next_conduction_band_of_its_spin_eV": 0.0, "distance_to_the_conduction_bottom_of_the_other_spin_eV": 0.43, "hole_mass_mₑ": 15, "hole_masses_by_direction_mₑ": {"in the ab plane": 13, "along c": 23}, "hole_density_of_states_mass_mₑ": 16, "effective_density_of_valence_states_at_300_K_per_cm3": 1.6e+21, "valence_top_at": "zone-boundary point k = (0.5, 0, 0.5)", "distance_to_the_next_valence_band_of_its_spin_eV": 2.27, "distance_to_the_valence_top_of_the_other_spin_eV": 2.28}, "structure": {"cell": {"a": 8.203, "c": 7.111}, "sites": [["K", "3a", 0, 0, 0], ["Li", "18g", 0.3448, 0, 0.5], ["W", "3b", 0, 0, 0.5], ["O", "18h", 0.1196, 0.8804, 0.6503]], "relaxed_in": "r²SCAN+U (U = 3 eV on W)", "starting_structure": "a calculated one, made by putting other elements into a structure from the Materials Project or the Crystallography Open Database and relaxing it with the learned potential PET-OMat"}, "ground_state": {"method": "r²SCAN+U", "program": "dft", "energy_above_hull_meV_per_atom": 15, "magnetic_order": "ferromagnetic", "kind_of_order_is_decided_in_this_method": false}, "notes_on_the_results": {"notes": ["Two bands of one spin meet at the conduction bottom, to within 5 meV.", "HSE06 puts the conduction bottom at zone-boundary point k = (0.5, 0.5, 0), so the electrons' masses may differ from these.", "The remaining notes are on the crystal's structure and ground state.", "The lowest calculated mixture of competing phases rests on the fitted energy of W, with which that metal's compounds are usually off by 0.1 eV for each of its atoms, and seldom by over 0.3. Alloys and other metal-rich compounds of W are left out in r²SCAN+U, and one of them might lower the mixture.", "The magnetic order is undecided, since the lowest states are too close to rank with confidence.", "The gap depends on the order: in r²SCAN+U and on the same k-points, another state, with opposed spins and no net moment, has a gap that is 0.13 eV wider."], "on_the_method": {"known_error": "We have no test on magnets or on bands as narrow as its electrons' and holes', whose masses depend strongly on the functional and the U, and whose real carriers often hop as small polarons."}}, "run_times": {"this_property": ["r²SCAN+U single point with band energies, 6 runs (14 atoms, 432 k-points, spin-polarised): from 6 s (bands at 89 k-points) to 20 s (bands at 278 k-points) on 16 vCPUs, summing to 79 s.", "BoltzTraP2, band interpolation and Boltzmann transport (14 atoms, 5 bands, 387 irreducible k-points): 6 s on 4 vCPUs (Intel Xeon).", "Together these used 21 vCPU-minutes."]}}